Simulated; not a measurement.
{"formula": "K2AgSb", "space_group": "Cmcm", "property": "point defect", "of": {"defect": "O on Sb's site"}, "method": {"name": "r²SCAN+rVV10 supercell at one k-point, searched from several starting structures in PBEsol, corrected for its size, and set against HSE06's band edges", "program": "VASP 6.6.1, with our DFT code for the band edges and the permittivity, and pydefect 0.10.1 for the correction"}, "notes": ["Charges from +1 to −1 were calculated, in a supercell of 48 atoms whose images lie 10.4 Å apart. There, at one mean-value k-point, away from Γ, VASP relaxed twelve defect structures with PBEsol, and then, with r²SCAN+rVV10, the best at each charge that the defect held. A relaxation stops, often at its first step in the second functional, once it is predicted to gain under 4 meV more in the first or 8 meV in the second, and that gain is counted. One that runs out of steps may have up to 50 meV left. The size correction (after Kumagai and Oba) uses a static permittivity of 7.6 to 12.8 by axis.", "O₂ is taken as no richer than at 1000 K and 1 bar, and all else is at 0 K.", "Only the nearest neighbours are listed, so longer bonds may be left out.", "The remaining notes are on the crystal's structure and ground state.", "The gap in r²SCAN+rVV10 is typically 20 to 30% too narrow, by our tests."], "caution": "Some of these results are doubtful; see the notes after them.", "values": {"host_band_gap_eV": 1.7, "stable_charges": [1, -1], "further_charges_may_be_stable": true, "transition_levels": [{"charges": "+1/-1", "above_valence_band_eV": 1.08, "below_conduction_band_eV": 0.62}], "formation_energy_with_fermi_level_at_valence_band_top_eV": {"+1": 1.02, "-1": 3.17}, "formation_energy_with_fermi_level_in_mid_gap_eV": 1.86, "growth_for_these_energies": {"favours_the_defect": "most", "chemical_potentials_from_elements_at_0_K_eV": {"O": -3.25, "Sb": -1.37}, "in_equilibrium_with": ["elemental Ag", "solid K₃Sb from the Materials Project", "solid K₃SbO₃ from the Materials Project"]}}, "structure": {"cell": {"a": 10.384, "b": 8.283, "c": 6.199}, "sites": [["K", "8g", 0.1719, 0.3526, 0.25], ["Ag", "4a", 0, 0, 0], ["Sb", "4c", 0, 0.7338, 0.25]], "relaxed_in": "r²SCAN+rVV10", "starting_structure": "a measured one from the Crystallography Open Database"}, "ground_state": {"method": "r²SCAN+rVV10", "program": "our DFT code", "energy_above_hull_meV_per_atom": 0, "magnetic_order": "none"}, "notes_on_the_results": {"notes": ["Aligned by the mean electrostatic potential, HSE06's valence-band top lies 0.21 eV below r²SCAN+rVV10's, and its conduction-band bottom 0.11 eV above r²SCAN+rVV10's, whose gap is 1.38 eV with the supercell's settings. These values leave out spin–orbit coupling, which narrows the ground state's gap by 0.03 eV. Unless it is said below, a deep level stays put while those edges move, so its depth changes by that edge's shift.", "The level (+1/−1) is where those two charges cross, but the charge 0 may be stable between them, since the search for a trapped electron found only one that has at most a quarter of its orbital on any one atom, and whose depth this method can't give. Such a carrier can still be a small polaron that one atom shares with its neighbours. By r²SCAN or r²SCAN+rVV10, with the self-interaction taken out, most that we examined had over two thirds of their orbital on seven atoms. The charge of −1 may not be stable at all, since the state at a charge of 0 may lie lower.", "At a charge of +1, it has 2 Ag at 2.14 Å and 3 K at 2.72 to 3.70 Å, where Sb had 2 Ag at 2.70 Å and 8 K at 3.55 to 3.65 Å (of which 5 K are now 3.93 to 4.62 Å away), and lies 0.9 Å off the site. At a charge of −1, it has 1 Ag at 2.04 Å and 4 K at 2.60 to 2.62 Å, where Sb had 2 Ag at 2.70 Å and 8 K at 3.55 to 3.65 Å (of which 4 K are now 4.17 to 4.64 Å away and 1 Ag is now 4.63 Å away), and lies 1.7 Å off the site, and one Ag atom has moved 2.8 Å towards the defect's site.", "These further numbers aren't settled. A state at a charge of 0 isn't counted, since a carrier might trap itself more deeply. If it is counted, then by r²SCAN+rVV10's own states, at +1, 0 and −1, the metastable (+1/0) lies 0.19 eV below the conduction-band bottom. At a charge of 0 the search for a trapped electron found one that is bound by 0.35 eV, but only 20% of it lies on its leading atom. The distortion that traps the electron costs 0.41 eV, so that its light would peak at 0.93 eV.", "The remaining notes are on the crystal's structure and ground state.", "The crystal's relaxation began in space group C222_1 with 8 atoms in the primitive cell, and ended within 0.03 Å of the higher symmetry of space group Cmcm."], "on_the_method": {"known_error": "Twenty donors' levels were 0.15 eV from measured ones on average, but the seven deeper than 0.1 eV were 0.4 off and the worst 1.4; formation energies were 0.5 eV off for Schottky and Frenkel pairs, nearly all in halides, and a like calculation of neutral oxygen vacancies was 0.8 eV off."}}, "run_times": {"this_property": ["Our DFT code, r²SCAN single point, 2 runs (8 atoms): 9 s (36 k-points) and 12 s (144 k-points) on 4 vCPUs (AMD EPYC).", "Our DFT code, r²SCAN single point with band energies, 2 runs (8 atoms, 36 k-points): 9 s (bands at 32 k-points) and 15 s (bands at 67 k-points) on 4 vCPUs (AMD EPYC).", "Our DFT code, HSE06 single point with band energies (8 atoms, 64 k-points, bands at 2 k-points): 79 s on 16 vCPUs (AMD EPYC).", "Our DFT code, r²SCAN single point with band energies (8 atoms, 105 k-points, bands at 4 k-points): 13 s on 4 vCPUs (AMD EPYC).", "Our DFT code, r²SCAN DFPT Γ-point phonons, permittivity and Born charges with their ground state (8 atoms, 72 k-points, 252-point k-mesh for the density and further k-points of its own for the field's response): 79 s on 16 vCPUs (AMD EPYC).", "pydefect, finite-size charge corrections, 13 runs: 2 to 3 s each on 4 vCPUs (AMD EPYC), summing to 31 s.", "Its runs, timed or not, include those on the perfect crystal, and any on an element, but not those behind its hull of competing phases."]}}